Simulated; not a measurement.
{"formula": "RbH2PO4", "space_group": "Fdd2", "property": "refractive index and optical absorption", "method": {"name": "r²SCAN by independent particles, moved to HSE06's gap, without excitons, local fields, phonons or spin–orbit coupling", "program": "dft", "known_error": "In our tests on 54 crystals with direct gaps over 1.2 eV, it missed the refractive index measured below the gap by 3% on average, while Abbe numbers were about a quarter too high, and absorption near the edge was often only half the measured."}, "notes": ["The onsets share the error of HSE06's gap. In our tests on 19 crystals other than halides to which it gave over 6 eV, HSE06 missed the measured gap, mostly an edge of absorption, by 0.65 eV on average, and was usually too narrow.", "The remaining notes are on the crystal's structure and ground state.", "The gap in r²SCAN is typically 20 to 30% too narrow, by our tests."], "structure": {"cell": {"a": 10.739, "b": 10.878, "c": 7.285}, "sites": [["Rb", "8a", 0, 0, 0], ["H", "16b", 0.0708, 0.2095, 0.6346], ["P", "8a", 0, 0, 0.5187], ["O", "16b", 0.0289, 0.3856, 0.1287], ["O", "16b", 0.1138, 0.0288, 0.3873]], "relaxed_in": "r²SCAN", "starting_structure": "a calculated one from the Materials Project"}, "values": {"refractive_index_at_long_wavelengths": 1.51, "electronic_permittivity": 2.27, "refractive_index_at_589_nm": 1.52, "refractive_index_at_589_nm_by_polarisation": {"along a": 1.52, "along b": 1.54, "along c": 1.5}, "birefringence_at_long_wavelengths": 0.04, "birefringence_at_589_nm": 0.041, "abbe_number": 86, "onset_of_direct_absorption_at_1_per_μm_eV": 7.79, "onset_above_band_gap_eV": 0.64, "onset_of_direct_absorption_at_10_per_μm_eV": 8.97, "direct_absorption_at_589_nm_per_μm": 0, "efficiency_of_an_ideal_solar_cell_0.5_μm_thick_by_direct_absorption_percent": 0.0}, "measured": ["Measured on RbH2PO4 (I-42d): refractive index 1.4791 (at 589 nm, along c).", "Measured on RbH2PO4 (I-42d): refractive index 1.5284 (at 347.2 nm, in the basal plane, 298 K).", "Measured on RbH2PO4 (I-42d): refractive index 1.47 (at 1064.2 nm, along c, 298 K).", "Measured on RbH2PO4 (I-42d): refractive index 1.4784 (at 600 nm, along c).", "Measured on RbH2PO4 (I-42d): refractive index 1.5106 (single crystal, at 532.1 nm, in the basal plane).", "Measured on RbH2PO4 (I-42d): refractive index 1.4775 (at 632.8 nm, along c, 298 K).", "Measured on RbH2PO4 (I-42d): refractive index 1.5053 (at 589.3 nm, in the basal plane, 298 K).", "Measured on RbH2PO4 (I-42d): refractive index 1.5106 (at 300 nm, along c)."], "ground_state": {"method": "r²SCAN", "program": "dft", "energy_above_hull_meV_per_atom": 0, "magnetic_order": "none"}, "notes_on_the_results": {"notes": ["Every transition is moved up by 1.12 eV, which makes the least direct gap 7.16 eV, as in HSE06. That is also its band gap.", "The transition across r²SCAN's least direct gap, at Γ, is weak: its Kane energy 2|p|²/m is 0.02 eV, as a mean over polarisations (0.07 along a, 0.00 along b and 0.00 along c). The first transition at that point whose mean Kane energy is 1 eV or more lies 1.51 eV higher.", "Direct absorption that is under 1 per μm, but can still matter in a thick piece, begins at the least direct gap of 7.16 eV.", "Some polarisation reaches 1 per μm at 7.61 eV, and at 8.14 eV all of them do, a spread of 0.54 eV. By axis, it is first reached at 7.61 eV along a, 8.14 eV along b and 8.01 eV along c.", "Up to 14 eV, the mean ε₂, smoothed, has peaks of 2.2 at 12.0 eV and 2.1 at 12.9 eV."]}, "run_times": {"this_property": ["HSE06 single point with band energies (16 atoms, 3×3×3 k-mesh, bands at 5 k-points): 14 s on 16 vCPUs (Intel Xeon).", "r²SCAN single point with independent-particle optics, 2 runs (16 atoms, 72 k-points): 17 s (1 k-point for the optics, 33 empty bands) and 3.9 min (50 empty bands) on 4 vCPUs (AMD EPYC).", "Together these used 20 vCPU-minutes."]}}